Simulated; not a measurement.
{"formula": "Ba4RhO", "space_group": "Cmcm", "property": "relaxed structure and formation energy", "method": {"name": "r²SCAN", "program": "dft", "known_error": "On alloys and other crystals with few anions or none in our tests, it missed measured formation enthalpies by 0.05 eV per atom and volumes by 1.5% on average. Its competing phases and elements may have used any of our builds. Put on one zero, their energies agreed within 0.13 meV per atom in nine of ten, but about one magnetic run in fifty ended in another state."}, "notes": ["The hull is built from a list of measured and predicted phases of these elements, in the same method. Most of those were relaxed by a learned potential and then loosely by DFT, which in a few left the potential's cell as it was.", "In our tests the cohesive energies of 22 transition metals missed by 0.4 eV per atom on average, and a compound carries its elements' errors in proportion.", "The states at the Fermi level are averaged over about 0.1 eV.", "A label such as Ba1 counts that element's sites, in the structure's order.", "The formation energy is relative to bcc Ba, fcc Rh and O₂ molecules."], "values": {"formation_energy_eV_per_atom": -0.964, "energy_above_hull_meV_per_atom": 106, "cohesive_energy_eV_per_atom": 3.7, "band_gap_eV": 0.0, "states_at_fermi_level_per_eV_per_atom": 0.5, "unenhanced_sommerfeld_coefficient_mJ_per_K2_per_mol_of_atoms": 1.17, "density_g_per_cm3": 4.8, "volume_Å3_per_atom": 38.51, "magnetic_order": "none", "dimensions_of_bonding": 3, "is_polar": false, "nearest_neighbours_Å": {"Ba–O": 2.48, "Ba–Rh": 2.95}, "neighbours": {"Ba1": "1 O at 2.55 Å, 2 Rh at 2.95 and 3.64 Å and 1 Ba at 3.61 Å", "Ba2": "1 O at 2.48 Å and 2 Rh at 3.15 and 3.76 Å", "Rh": "8 Ba (4 at 2.95 to 3.15 and 4 at 3.64 to 3.76 Å)", "O": "4 Ba (2 at 2.48 and 2 at 2.55 Å) [OBa₄ tetrahedron, angles 101 to 113°]"}, "lowest_mixture_of_other_formulas": [{"formula": "Ba3Rh", "space_group": "C2/m", "share_of_atoms": 0.667, "formation_energy_eV_per_atom": -0.224, "structure_is_by_analogy": true}, {"formula": "BaO", "space_group": "Fm-3m", "share_of_atoms": 0.333, "formation_energy_eV_per_atom": -2.759, "structure_is_from": "the Materials Project"}], "energy_above_that_mixture_meV_per_atom": 106}, "structure": {"cell": {"a": 10.803, "b": 7.853, "c": 10.895}, "sites": [["Ba", "8f", 0, 0.2082, 0.0696], ["Ba", "8g", 0.179, 0.6117, 0.25], ["Rh", "4c", 0, 0.9278, 0.25], ["O", "4c", 0, 0.4143, 0.25]], "relaxed_in": "r²SCAN", "before_relaxation": {"source": "a calculated one from the Alexandria database", "space_group": "Cmcm", "cell": {"a": 10.486, "b": 8.321, "c": 10.761}, "sites": [["Ba", "8f", 0, 0.2066, 0.0578], ["Ba", "8g", 0.1889, 0.5764, 0.25], ["Rh", "4c", 0, 0.9069, 0.25], ["O", "4c", 0, 0.3912, 0.25]]}}, "notes_on_the_results": {"notes": ["DFT reaches this structure both by itself and after a learned potential has taken the relaxation's first steps. No distortion of lower symmetry was looked for, except any that an order of spins or orbitals brings, so the crystal may be unstable against one.", "Another structure of this formula, one from Alexandria in space group P2/m, lies 37 meV per atom below the crystal. That structure has a formation energy of −1.000 eV per atom and 39.0 Å³ per atom, and is listed with 6 atoms in its primitive cell. On its own mesh of k-points, that structure's gap is zero in r²SCAN.", "No moments survive from a start with parallel spins."]}, "run_times": {"relaxation_and_ground_state": ["The learned potential PET-MAD, first guess at the structure, which DFT may not use (12 atoms): 12 s on 4 vCPUs (AMD EPYC).", "r²SCAN single point, 3 runs (12 atoms): from 34 s (96 k-points, light settings) to 63 s (32 k-points, spin-polarised) on 4 vCPUs (Intel Xeon), summing to 2.3 min.", "r²SCAN single point (12 atoms, 96 k-points, spin-polarised, light settings): 13 s on 16 vCPUs (Intel Xeon).", "r²SCAN relaxation, 3 runs (12 atoms): from 11 s (96 k-points, 2 steps) to 30 s (240 k-points, 5 steps) on 16 vCPUs (Intel Xeon), summing to 71 s.", "r²SCAN relaxation (12 atoms, 32 k-points, 7 steps): 50 s on 4 vCPUs (Intel Xeon).", "r²SCAN single point with band energies (12 atoms, 96 k-points, bands at 109 k-points): 18 s on 16 vCPUs (Intel Xeon).", "Together these used 41 vCPU-minutes."]}}